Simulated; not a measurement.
{"formula": "LaTaO4", "space_group": "P2/c", "property": "electric field gradients and quadrupole couplings", "method": {"name": "r²SCAN", "program": "dft", "known_error": "In our tests on 74 crystals, 83 quadrupole couplings of various elements lay typically 10% from the measured ones, and within 25% four times in five, though small ones can be far off."}, "notes": ["The gradients are for atoms at rest. Vzz is the tensor's principal value of largest size. A coupling is the size of eQVzz/h, for the isotope's tabulated quadrupole moment Q (Stone, IAEA, INDC(NDS)-0833, 2021). A site's number counts its element's sites in the structure's order.", "Spin–orbit coupling is left out, which can move the gradients at and beside Ta. In our tests it moved some heavy elements' by next to nothing, and Bi's in Bi₂Se₃ by over half.", "The remaining notes are on the crystal's structure and ground state.", "In a wide-gap oxide of Ti, V, Nb, Ta, Mo or W, the gap in r²SCAN is typically 0 to 15% below the measured edge of absorption, by our tests."], "caution": "Some of these results are doubtful; see the notes after them.", "structure": {"cell": {"a": 5.32, "b": 5.721, "c": 5.48, "beta": 96.62}, "sites": [["La", "2e", 0, 0.2339, 0.25], ["Ta", "2f", 0.5, 0.6817, 0.25], ["O", "4g", 0.2599, 0.102, 0.6156], ["O", "4g", 0.28, 0.4375, 0.9941]], "relaxed_in": "r²SCAN", "starting_structure": "a calculated one from the Alexandria database"}, "values": {"sites": {"La": {"Vzz_1e21_V_per_m2": -6.49, "asymmetry": 0.12, "Vzz_axis": "at 34° to its shortest bond (to O)", "isotope": "139La", "quadrupole_coupling_size_MHz": 32.3, "highest_NQR_line_MHz": 6.92}, "Ta": {"Vzz_1e21_V_per_m2": -26.2, "asymmetry": 0.27, "isotope": "181Ta", "quadrupole_coupling_size_MHz": 2010, "highest_NQR_line_MHz": 428}, "O1": {"Vzz_1e21_V_per_m2": -1.18, "asymmetry": 0.66, "isotope": "17O", "quadrupole_coupling_size_MHz": 0.733, "highest_NQR_line_MHz": 0.205}, "O2": {"Vzz_1e21_V_per_m2": -2.03, "asymmetry": 0.87, "isotope": "17O", "quadrupole_coupling_size_MHz": 1.26, "highest_NQR_line_MHz": 0.34}}}, "ground_state": {"method": "r²SCAN", "program": "dft", "energy_above_hull_meV_per_atom": 0, "magnetic_order": "none"}, "notes_on_the_results": {"notes": ["Where the asymmetry is near 1, Vzz's sign and axis say little."]}, "run_times": {"this_property": ["r²SCAN single point with electric field gradients (12 atoms, 224 k-points): 16 s on 4 vCPUs (AMD EPYC)."]}}